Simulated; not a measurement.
{"formula": "Na2CaCdF6", "space_group": "P2_1/c", "property": "effective masses", "method": {"name": "r²SCAN without spin–orbit coupling or phonons, as the bare bands' conductivity masses, averaged over each edge's carriers at 300 K", "program": "The DFT code and BoltzTraP2 26.3.1", "known_error": "We have no test on bands as narrow as its holes', whose masses depend strongly on the functional, and whose real carriers often hop as small polarons, while in our tests the electrons' masses of 12 semiconductors were 8% off HSE06's."}, "notes": ["A carrier's mass is the harmonic mean over directions.", "The distance to the next band is the least at one k-point, among the states within 0.1 eV of the edge.", "Values are capped at 50 mₑ. A heavier mass is only rough, and the interpolation's noise can make it far too light.", "Coordinates of k are in the reciprocal axes of the conventional cell.", "The remaining notes are on the crystal's structure and ground state.", "The gap of a halide in r²SCAN is typically 25 to 35% too narrow, by our tests."], "structure": {"cell": {"a": 5.718, "b": 5.945, "c": 10.034, "beta": 124.42}, "sites": [["Na", "4e", 0.2623, 0.0557, 0.7517], ["Ca", "2a", 0, 0, 0], ["Cd", "2d", 0.5, 0, 0.5], ["F", "4e", 0.1138, 0.0803, 0.2505], ["F", "4e", 0.2546, 0.6841, 0.0738], ["F", "4e", 0.3931, 0.1843, 0.0708]], "relaxed_in": "r²SCAN", "starting_structure": "a calculated one from the Alexandria database"}, "values": {"electron_mass_mₑ": 0.6, "electron_masses_by_direction_mₑ": {"at 7° from the normal to the ab plane": 0.61, "across that direction": 0.6}, "electron_density_of_states_mass_mₑ": 0.6, "effective_density_of_conduction_states_at_300_K_per_cm3": 1.2e+19, "conduction_bottom_at": "Γ", "distance_to_the_next_conduction_band_eV": 1.52, "hole_mass_mₑ": 5.9, "hole_masses_by_direction_mₑ": {"along a": 3.9, "along b": 4.0, "normal to the ab plane": "over 50"}, "hole_density_of_states_mass_mₑ": 9.7, "effective_density_of_valence_states_at_300_K_per_cm3": 7.5e+20, "valence_top_at": "zone-boundary point k = (0.5, 0, 0)", "distance_to_the_next_valence_band_eV": 0.0}, "ground_state": {"method": "r²SCAN", "program": "dft", "energy_above_hull_meV_per_atom": 49, "magnetic_order": "none"}, "notes_on_the_results": {"notes": ["Holes, whose edge lies at the zone-boundary point k = (0.5, 0, 0): 3.89 mₑ along a, 3.97 along b and 330 normal to the ab plane, with a harmonic mean of 5.86. Their density-of-states mass, with all bands and valleys, is 9.66 mₑ. At the edge's own wavevector, the next band lies 0.01 eV lower. Among the states within 0.1 eV of the edge, that vertical distance falls to zero."]}, "run_times": {"this_property": ["r²SCAN single point with band energies, 5 runs (20 atoms, 36 k-points): from 13 s (bands at 154 k-points) to 30 s (bands at 320 k-points) on 16 vCPUs (Intel Xeon), summing to 1.8 min.", "BoltzTraP2, band interpolation and Boltzmann transport (20 atoms, 5 bands, 466 irreducible k-points): 5 s on 4 vCPUs (AMD EPYC).", "Together these used 28 vCPU-minutes."]}}